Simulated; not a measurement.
{"formula": "PbCeWO6", "space_group": "P-31c", "property": "relaxed structure and formation energy", "method": {"name": "r²SCAN", "program": "dft", "known_error": "On oxides and halides in our tests, it missed measured formation enthalpies by 0.07 eV per atom and volumes by 1% on average. Its competing phases and elements may have used any of our builds. Put on one zero, their energies agreed within 0.13 meV per atom in nine of ten, but about one magnetic run in fifty ended in another state."}, "notes": ["A learned potential took the relaxation's first steps, and DFT finished it. No distortion of lower symmetry was looked for, except any that an order of spins or orbitals brings, so the crystal may be unstable against one.", "The values with spin–orbit coupling rest on a further run, with no atom moved. All the others leave it out. In our tests on four compounds of Pb, formation energies lay 0.12 eV per atom below measured enthalpies on average without the coupling, and 0.03 below with it.", "The hull is built from a list of measured and predicted phases of these elements, in the same method. Most of those were relaxed by a learned potential and then loosely by DFT, which in a few left the potential's cell as it was.", "In our tests the cohesive energies of 22 transition metals missed by 0.4 eV per atom on average, and a compound carries its elements' errors in proportion.", "Without spin–orbit coupling, which lowers free atoms of Tl, Pb, Bi and Po, the cohesive energy is too high.", "The formation energy is relative to fcc Pb, fcc Ce, bcc W and O₂ molecules.", "Our list of phases has no other structure of this formula, so none was compared.", "The gap in r²SCAN is typically 20 to 30% too narrow, by our tests."], "values": {"formation_energy_eV_per_atom": -2.497, "energy_above_hull_meV_per_atom": 132, "cohesive_energy_eV_per_atom": 6.03, "band_gap_eV": 1.42, "gap_is_direct": true, "least_direct_gap_eV": 1.42, "density_g_per_cm3": 7.46, "volume_Å3_per_atom": 15.5, "magnetic_order": "none", "formation_energy_with_spin_orbit_eV_per_atom": -2.453, "band_gap_with_spin_orbit_eV": 1.33, "least_direct_gap_with_spin_orbit_eV": 1.33, "dimensions_of_bonding": 3, "is_polar": false, "nearest_neighbours_Å": {"W–O": 1.93, "Ce–O": 2.24, "Pb–O": 2.57}, "neighbours": {"Pb": "6 O at 2.57 Å [PbO₆ octahedron]", "Ce": "6 O at 2.24 Å", "W": "6 O at 1.93 Å [WO₆ octahedron, angles 84 to 92°]", "O": "1 W at 1.93 Å, 1 Ce at 2.24 Å and 1 Pb at 2.57 Å"}, "shortest_distances_of_other_pairs_Å": {"Ce–W": 3.27}, "lowest_mixture_of_other_formulas": [{"formula": "PbWO4", "space_group": "I4_1/a", "share_of_atoms": 0.667, "formation_energy_eV_per_atom": -2.085, "structure_is_from": "the Materials Project"}, {"formula": "CeO2", "space_group": "Fm-3m", "share_of_atoms": 0.333, "formation_energy_eV_per_atom": -3.718, "structure_is_from": "the Materials Project"}], "energy_above_that_mixture_meV_per_atom": 132}, "structure": {"cell": {"a": 5.66, "c": 10.058}, "sites": [["Pb", "2b", 0, 0, 0], ["Ce", "2c", "1/3", "2/3", 0.25], ["W", "2d", "2/3", "1/3", 0.25], ["O", "12i", 0.0413, 0.3942, 0.6436]], "relaxed_in": "r²SCAN", "before_relaxation": {"source": "a calculated one from the Alexandria database", "space_group": "P-31c", "cell": {"a": 5.718, "c": 10.281}, "sites": [["Pb", "2b", 0, 0, 0], ["Ce", "2c", "1/3", "2/3", 0.25], ["W", "2d", "2/3", "1/3", 0.25], ["O", "12i", 0.0383, 0.3915, 0.6445]]}}, "notes_on_the_results": {"notes": ["Through its 6 O, Pb shares corners with 6 Ce and 6 W. Through its 6 O, Ce shares edges with 3 W, and corners with 6 Pb. Through its 6 O, W shares edges with 3 Ce, and corners with 6 Pb.", "No moments survive from a start with parallel spins.", "The band gap is direct, at Γ."]}, "run_times": {"relaxation_and_ground_state": ["The learned potential PET-MAD, first guess at the structure, which DFT may not use (18 atoms): 17 s on 4 vCPUs (AMD EPYC).", "r²SCAN single point, 3 runs (18 atoms): from 12 s (32 k-points) to 37 s (196 k-points) on 4 vCPUs (Intel Xeon), summing to 72 s.", "r²SCAN relaxation (18 atoms, 48 k-points, 7 steps): 25 s on 4 vCPUs (Intel Xeon).", "r²SCAN single point with band energies, 2 runs (18 atoms, 48 k-points): 10 s (bands at 9 k-points) and 11 s (bands at 35 k-points) on 4 vCPUs.", "r²SCAN+SOC single point with band energies (18 atoms, 32 k-points, bands at 11 k-points): 9 s on 16 vCPUs (Intel Xeon).", "Together these used 11 vCPU-minutes."]}}